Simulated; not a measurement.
{"step": "(CH3)2NNH2* → CH3N(CH2)NH2* + H*", "covered_by": "(MeCp)*, 3 in the cell, or 1.9 a nm²", "abbreviations": {"MeCp": "methylcyclopentadienyl, C6H7"}, "face": "Rh(111)", "about": "Part of a network of reactions for the thermal atomic layer deposition of Rh on itself. The slab was cut from the crystal at rev-vdW-DF2's lattice (a = 3.811 Å), and is 6.6 Å thick, with its lowest 50% of atoms held. In rev-vdW-DF2's tests of this slab with Cl, CO and an adatom, a finer k-mesh than the energies' moved an energy of adsorption by up to 0.01 eV (0.6%), a wider cell (where the site was the same) by 0.04 eV (2.1%), and more held layers by 0.06 eV (3.0%), where the percentages are of those energies' mean size. The clean slab has no moment in rev-vdW-DF2, but r²SCAN+rVV10 has a magnetic state that is 3 meV an atom lower, which isn't used.", "method": "Plane-wave PAW DFT in our DFT code. rev-vdW-DF2 made the structures and vibrations, from starts that learned potentials proposed, and r²SCAN+rVV10, optB88-vdW and RPBE are single points on those structures. optB88-vdW is close kin to rev-vdW-DF2, so their agreement shows little. RPBE has no dispersion, so it binds large fragments too weakly, to the slab and to each other. A star marks what is adsorbed. Energies are electronic, with no zero-point energy unless they say so. PET-MAD ran with D3 dispersion. The slab is Rh100, with its lowest 50 atoms held, in a cell of 1.57 nm² by 25 Å, with a dipole correction. Its k-mesh is 2×2 shifted for structures and 3×3 for energies, which are extrapolated from a Gaussian smearing of 0.2 eV. Each energy had a search for lower electronic states. rev-vdW-DF2's also tested for a magnet, and the other methods have spin only where it found one. In a bond or a structure the slab's atoms are marked (s) and the layer's (l), and z is from the slab's highest atom under the layer alone. Atoms count as bonded within 1.22 times the sum of their covalent radii plus 0.1 Å, and hollows of different stacking aren't told apart. Wavenumbers are with the slab held still, so by the reduced mass the stretch of a bond to one of its atoms is too low, by up to about half where that atom is much the lighter. The layer is held still too, so the stretch of a heavy atom's bond to one of its light atoms can be several times too low. The layer's copies are spectators, and whatever the equation names is added to them. Every structure has that same count, which stay whole on the slab but are arranged anew, and its energy is taken against the layer alone, as its own search arranged it, which needn't be the lowest way. What is added can squeeze the spectators into the rest of a small cell, which can cost more than on a wide face at this coverage. Only a metal atom that is added, bare or in a complex, may bond to spectators, and not if one of its ligands is their like. Any other bond to one counts as another species, and so as another step. Whether such a layer would form, or last at a process's temperature, isn't tested here. Each reactant and product is at its lowest found, in a cell of its own with the whole layer.", "the_layer_alone_in_rev-vdW-DF2": {"copies_by_their_bonds": {"C to 1 Rh (×5)": 3}}, "search": "The learned potential PET-MAD began 18 scans and 40 guesses with the bonds half made, tried tops in 112 further arrangements of the spectators, and refined the lowest. DFT tried 3 of its lowest paths, and a lower one may exist. Moves between sites, of the spectators too, are taken to be faster than the step.", "known_errors": ["Against 15 barriers of small molecules on Ru, Rh, Ir and NiAl, derived from measurements (three are those of functionals that match molecular beams, one of them RPBE), the mean absolute error was 0.41 eV (46% of the mean size) in rev-vdW-DF2, 0.50 (55%) in r²SCAN+rVV10, 0.35 (39%) in optB88-vdW and 0.16 (18%) in RPBE. On average rev-vdW-DF2 put the 7 from the gas 0.56 eV (77%) too low, the 5 splittings on the surface 0.29 eV (31%) too low and the 3 recombinations 0.28 eV (22%) too high. In rev-vdW-DF2, 29 differences between them of over 0.2 eV (0.87 on average) were 58% off, and 86% had the right sign. So rev-vdW-DF2 missed our pass mark (0.2 eV and 25%, with differences under 50% off and 85% right in sign). RPBE met it. Trends between faces are barely tested. No measured case had a halogen, a precursor or a large ligand, or was on Mo or a silicide.", "That check is of clean faces. Among spectators only two values were checked, water's binding among O on Ru and CO's barrier to burning among O on Rh (with 0.44 of a layer, against the measured 0.5), and the mean absolute error was 0.18 eV (20% of the mean size) in rev-vdW-DF2, 0.33 (37%) in r²SCAN+rVV10, 0.18 (21%) in optB88-vdW and 0.27 (30%) in RPBE. These are too few for a pass.", "A lower arrangement may exist. A fragment that is no step's reactant has seldom had such a start.", "Of 161 random states and tops on covered faces, a search twice as long from another seed found one lower by over 0.1 eV for 29 (18%), by 1.12 eV at most, and only a higher one for 25. It found one for 1 of the 2 that had none.", "In 14 random cases with no spin in the narrower cells, VASP's r²SCAN+rVV10 gave the saddles' heights over their two ends within 0.008 eV of this program's on average (1.0% of their mean size), and 0.04 eV at worst."], "outcome": "The top is a saddle that was converged on DFT's forces, with a negative curvature along its mode. DFT relaxations from its two sides gave the structures before and after it. Those could stop at 0.05 eV/Å, so either may be a shelf and no true minimum.", "top_above_the_reactants_eV": {"covered": {"rev-vdW-DF2": 0.69, "r²SCAN+rVV10": 0.69, "optB88-vdW": 0.82, "RPBE": 0.9, "range": "0.21 eV, 27% of their mean size (0.13 eV without RPBE)"}, "clean": {"rev-vdW-DF2": 0.7, "r²SCAN+rVV10": 0.67, "optB88-vdW": 0.81, "RPBE": 0.85}}, "top_above_the_free_molecule_eV": {"covered": {"rev-vdW-DF2": -0.55, "r²SCAN+rVV10": -0.77, "optB88-vdW": -0.54, "RPBE": 1.08, "range": "1.85 eV, 252% of their mean size (0.23 eV without RPBE)", "signs": "differ, but only by RPBE's"}, "clean": {"rev-vdW-DF2": -1.01, "r²SCAN+rVV10": -1.32, "optB88-vdW": -0.92, "RPBE": 0.49}}, "rise_of_the_top_from_the_clean_face_eV": {"rev-vdW-DF2": 0.45, "r²SCAN+rVV10": 0.54, "optB88-vdW": 0.37, "RPBE": 0.59, "range": "0.22 eV, 45% of their mean size (0.17 eV without RPBE)", "signs": "agree"}, "rates": {"about": "By transition-state theory, at kT/h over the highest in free energy of the top and the two sides, with no tunnelling, diffusion or count of equivalent paths. Where two fragments meet, a constant is per site, and is to be multiplied by both coverages. The adsorbate's atoms vibrate harmonically on a rigid slab, with imaginary modes and those under 50 cm⁻¹ raised to that, which understates the entropy of what is loosely bound. They leave out the layer's own vibrations and the entropy of its arrangements. The products apart have no energy here, so no rise to them is counted.", "°C": [200, 300, 400], "forward": {"rev-vdW-DF2_zero_point_change_to_the_top_eV": -0.16, "rev-vdW-DF2_prefactor_over_the_top_at_300_°C_per_s": "2.1e+12", "log10_rate_constant_per_s": {"rev-vdW-DF2": [6.6, 7.7, 8.4], "r²SCAN+rVV10": [6.6, 7.7, 8.4], "optB88-vdW": [5.2, 6.5, 7.4], "RPBE": [4.4, 5.8, 6.8], "range": [2.2, 1.9, 1.6], "range_without_RPBE": [1.4, 1.2, 1.0]}}, "from_the_gas": {"about": "Of an ideal gas that is trapped at every collision, and then either leaves or takes this step, on 15 sites a nm². It assumes a free way to where the path begins, which may be a ready hole in the layer, so the real chance may be orders of magnitude lower.", "collisions_per_site_and_s_at_10_Pa": [10000.0, 9500.0, 8700.0], "log10_chance_per_collision_if_the_way_in_is_free": {"rev-vdW-DF2": [0.0, -0.1, -0.3], "r²SCAN+rVV10": [0.0, 0.0, 0.0], "optB88-vdW": [0.0, -0.1, -0.4], "RPBE": [-15.7, -13.7, -12.3], "range": [15.7, 13.7, 12.3], "range_without_RPBE": [0.0, 0.1, 0.4]}}}, "in_rev-vdW-DF2": {"apart": {"(CH3)2NNH2*": "N to 1 Rh", "H*": "H to 3 Rh"}, "along_the_path": {"before": {"eV_against_the_top_on_the_structures_mesh": -0.71, "parting_C6–H7_Å": 1.12, "bonded": "N to 1 Rh"}, "top": {"eV_against_the_top_on_the_structures_mesh": 0.0, "parting_C6–H7_Å": 1.55, "bonded": "C to 1 Rh; H to 1 Rh; N to 1 Rh"}, "after": {"eV_against_the_top_on_the_structures_mesh": -0.56, "parting_C6–H7_Å": 2.47, "bonded": "C to 1 Rh; H to 3 Rh; N to 1 Rh"}}, "at_the_top": {"bonds_to_the_slab_Å": {"C6–Rh(s)": [2.36], "H7–Rh(s)": [1.67], "N10–Rh(s)": [2.15]}, "own_bonds_Å": {"C1–N5": 1.45, "N5–C6": 1.43, "N5–N10": 1.45}, "bader_charge_e": 0.12, "bader_charges_e": {"C1": 0.31, "N5": -0.68, "C6": 0.23, "N10": -0.65}, "work_function_eV": {"the_layer_alone": 3.85, "with_it": 3.53}, "wavenumbers_cm-1": "916i 90 104 121 158 241 268 330 397 420 451 563 602 711 797 954 999 1071 1084 1090 1119 1238 1345 1381 1395 1417 1423 1546 1661 2699 2954 2968 3032 3041 3234 3352", "to_the_nearest_spectators_Å": ["H8–H(l) 2.19", "H4–H(l) 2.40", "H8–H(l) 2.53"], "structure_Å": "C1 0.00 0.00 3.09; H2 -0.55 -0.80 3.62; H3 0.04 0.89 3.74; H4 -0.54 0.25 2.14; N5 1.36 -0.44 2.83; C6 2.22 0.54 2.25; H7 1.32 1.11 1.12; H8 3.24 0.15 2.17; H9 2.20 1.46 2.85; N10 1.35 -1.63 2.01; H11 2.27 -2.09 2.11; H12 0.64 -2.28 2.40; Rh(s) 2.45 0.84 -0.08; Rh(s) 1.10 -1.52 -0.12; H(l) 4.54 1.90 2.34; H(l) -2.24 1.93 2.39; H(l) 5.73 -0.25 2.38"}}, "notes": ["Some of the clean face's values are from a cell of another width.", "In RPBE the reactant lies above the free molecule at this structure, so barriers and rates from that state mean little there."], "doubts": ["The barrier to getting through the layer from the gas has no estimate here, and may be what limits this step."], "run_times": ["a search for a fragment's layers with the learned potential PET-MAD (191 atoms): 3,828 s on 16 vCPUs (AMD EPYC).", "anneals by molecular dynamics, and relaxations with a learned potential, and not DFT (139 atoms): 109 s on one shared H100.", "relaxations with a learned potential, and not DFT (139 atoms): 2 s on one shared H100.", "rev-vdW-DF2 relaxation of a slab in our DFT code, 4 runs (139 atoms): 261 to 433 s each on 16 vCPUs (AMD EPYC).", "a run of our DFT code that needed more memory (139 atoms): 1,418 s on 16 vCPUs (AMD EPYC).", "rev-vdW-DF2 single point on a slab in our DFT code, with a search for lower electronic states (139 atoms): 635 s on 32 vCPUs (AMD EPYC).", "a search for a fragment's poses with the learned potential PET-MAD (112 atoms): 608 s on 16 vCPUs (AMD EPYC).", "a search for a step's saddles with the learned potential PET-MAD, 2 runs (112 to 151 atoms): 1,105 to 2,257 s each on 16 vCPUs (AMD EPYC, Intel Xeon).", "a search for a fragment's poses among spectators with the learned potential PET-MAD (151 atoms): 631 s on 16 vCPUs (AMD EPYC).", "rev-vdW-DF2 search for a saddle and its ends in our DFT code, with the learned potential PET-MAD choosing the steps (151 atoms): 1,486 s on 16 vCPUs (AMD EPYC).", "rev-vdW-DF2 single point on a slab in our DFT code, with a search for lower electronic states, 3 runs (139 to 151 atoms): 92 to 1,469 s each on 16 vCPUs (AMD EPYC, Intel Xeon).", "r²SCAN+rVV10 single point on a slab in our DFT code, with a search for lower electronic states, 2 runs (139 to 151 atoms): 476 to 1,041 s each on 16 vCPUs (Intel Xeon).", "optB88-vdW single point on a slab in our DFT code, with a search for lower electronic states, 2 runs (139 to 151 atoms): 297 to 456 s each on 16 vCPUs (Intel Xeon).", "RPBE single point on a slab in our DFT code, with a search for lower electronic states, 2 runs (139 to 151 atoms): 92 to 117 s each on 16 vCPUs (AMD EPYC).", "rev-vdW-DF2 force constants of an adsorbate by finite differences in our DFT code, 2 runs (151 atoms): 2,818 to 3,059 s each on 16 vCPUs (Intel Xeon)."]}